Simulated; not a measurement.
{"formula": "CsYCuBr6", "space_group": "P1", "property": "magnetic ordering temperature, exchange couplings and magnons", "method": {"name": "r²SCAN+U+rVV10 (U = 3 eV on Cu) fit to collinear orders' energies, with a classical Monte Carlo", "program": "The DFT code and UppASD 6.0.2", "known_error": "Our tests had too few crystals with such spins to give its error."}, "notes": ["These values belong to the calculated collinear order, which may well not be the real one, and another order would have others.", "The couplings are from the energies of collinear orders, with the relaxed crystal held. 18 runs were made, in cells of up to 36 atoms. The k-meshes have 16 to 40 points.", "The Curie–Weiss temperature is much rougher than an ordering temperature, and can have the wrong sign where couplings compete.", "With the same couplings, quantum spins S would have mean-field and Curie–Weiss temperatures (S + 1)/S times as large as these classical ones.", "With a U the couplings and magnons may still be too strong. Classical spins order too low, which can hide that in the temperature.", "The remaining notes are on the crystal's structure and ground state.", "In our tests on five chlorides and bromides, the gap in r²SCAN with a U was up to 1.5 eV too narrow.", "r²SCAN+U+rVV10 can choose the wrong magnetic order, or give one to a crystal that really has none."], "caution": "Some of these results are doubtful; see the notes after them.", "values": {"curie_temperature_K": null}, "structure": {"cell": {"a": 6.67, "b": 6.615, "c": 7.088, "alpha": 93.51, "beta": 101.38, "gamma": 103.1}, "sites": [["Cs", "1a", 0, 0, 0], ["Y", "1a", 0.4621, 0.5642, 0.5366], ["Cu", "1a", 0.8651, 0.286, 0.4269], ["Br", "1a", 0.0833, 0.5618, 0.2783], ["Br", "1a", 0.1885, 0.1846, 0.5788], ["Br", "1a", 0.4206, 0.7892, 0.8482], ["Br", "1a", 0.5517, 0.3436, 0.2135], ["Br", "1a", 0.6849, 0.9043, 0.3907], ["Br", "1a", 0.8027, 0.4417, 0.7445]], "relaxed_in": "r²SCAN+U+rVV10 (U = 3 eV on Cu)", "starting_structure": "a calculated one from the Alexandria database"}, "ground_state": {"method": "r²SCAN+U+rVV10", "program": "dft", "energy_above_hull_meV_per_atom": 56, "magnetic_order": "ferromagnetic", "kind_of_order_is_decided_in_this_method": false}, "notes_on_the_results": {"notes": ["The fit is too poor for any of the figures below to be given as a value. Such a misfit comes from couplings of more than two spins, from orbitals that are filled differently in different orders, or from longer couplings than could be fitted.", "They are fitted to E = −Σ J e·e over pairs of unit vectors, so a positive J favours parallel spins. There are 6 couplings, out to 9.4 Å, which take in those of longer bonds. Of the couplings, 5 are too small to tell from none, and taken as none. The fit misses the energies by 0.08 meV per spin, where those energies span 0.79 meV per spin. The spins are Cu 1.0 μB, by the orders' net moments.", "The chief couplings in meV, each with the first atom's number of such neighbours: Cu–Cu +0.29 (2 at 6.61 Å).", "All of one atom's couplings add up to: Cu +0.58 meV.", "In the model this order is stable against every small turn, so no spiral, canting or other order lies lower.", "In a classical Monte Carlo (UppASD) it orders at 0.07 K, against 2.2 K in mean field. Its couplings of over a twentieth of the strongest join the spins only into chains. The Monte Carlo's figure then rests on what little holds the order together, and on the shape of the sample that was simulated, so it isn't given as a value. Whether and where the real crystal orders would also depend on quantum fluctuations and on the anisotropy, which is left out. The Curie–Weiss temperature is +2.2 K for these classical spins.", "Magnons, by UppASD's linear spin-wave theory without anisotropy: their band is 2.3 meV wide, and some spins twist almost freely, at least in one direction, so no stiffness is given for the long waves.", "The remaining notes are on the crystal's structure and ground state.", "The crystal's relaxation moved far from the starting structure.", "The magnetic order is undecided, since the lowest states are too close to rank with confidence.", "The gap depends on the order: in r²SCAN+U+rVV10 and on the same k-points, another state, with opposed spins and no net moment, has a gap that is 0.09 eV wider."]}, "run_times": {"this_property": ["r²SCAN+U+rVV10 single point, 18 runs (spin-polarised): from 13 s (18 atoms, 36 k-points) to 93 s (36 atoms, 18 k-points) on 16 vCPUs, summing to 13 min.", "UppASD, classical Heisenberg Monte Carlo temperature scan with the model's ground state and spin waves (1 spin and 1 coupling per cell, supercells of some thousands of spins): 27 s on 16 vCPUs (AMD EPYC).", "Together these used 3.6 vCPU-hours."]}}